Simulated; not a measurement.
{"formula": "Li3DySb2", "space_group": "P-3m1", "property": "point defect", "of": {"defect": "Li vacancy", "site": ["Li", "1a", 0, 0, 0]}, "method": {"name": "HSE06 supercell at one k-point, with the atoms held where r²SCAN left them after a search in PBEsol, and corrected for its size", "program": "VASP 6.6.1, with our DFT code for the band gap and the permittivities, and pydefect 0.10.1 for the correction", "known_error": "This sort of defect wasn't checked systematically, but donors' levels deeper than 0.1 eV were 0.3 eV from measured ones on average, and anion vacancies' 0.5 eV; those tests had no host whose gap r²SCAN closes."}, "notes": ["A shallow level's depth isn't the hybrid's own, since the model takes its mass and permittivity from the study in r²SCAN.", "The remaining notes are on the crystal's structure and ground state.", "Dy is calculated as trivalent, with its 4f electrons held in the core, so their moment and levels are left out. Its PAW file is pslibrary's, regenerated with an added f projector that was set by agreement with VASP.", "The ground state's values with spin–orbit coupling are our DFT code's without it, plus the changes that VASP finds in r²SCAN, since our DFT code can't add it with our PAW files that hold 4f electrons in the core."], "caution": "Some of these results are doubtful; see the notes after them.", "structure": {"cell": {"a": 4.527, "c": 7.172}, "sites": [["Li", "1a", 0, 0, 0], ["Li", "2d", "1/3", "2/3", 0.1475], ["Dy", "1b", 0, 0, 0.5], ["Sb", "2d", "1/3", "2/3", 0.7479]], "relaxed_in": "r²SCAN", "starting_structure": "a calculated one from the Materials Project"}, "values": {"host_band_gap_eV": 0.12, "stable_charges": [0, -1], "transition_levels": [{"charges": "0/-1", "above_valence_band_eV": 0.0, "below_conduction_band_eV": 0.12, "kind": "shallow acceptor"}]}, "ground_state": {"method": "r²SCAN", "program": "our DFT code", "energy_above_hull_meV_per_atom": 0, "magnetic_order_without_4f_moments": "none"}, "notes_on_the_results": {"notes": ["Charges from +1 to −1 were calculated, in a supercell of 54 atoms whose images lie 10.6 Å apart. There, at one mean-value k-point, away from Γ, VASP relaxed ten defect structures with PBEsol, and then, with r²SCAN, the best at each charge that the defect held. A relaxation stops, often at its first step in the second functional, once it is predicted to gain under 4 meV more in the first or 8 meV in the second, and that gain is counted. One that runs out of steps may have up to 50 meV left. The size correction (after Kumagai and Oba) uses a static permittivity of 24 to 28 by axis, from our DFT code's perturbation theory with r²SCAN. That functional gives this crystal next to no gap, so the permittivity is a rough one, from a coarse k-mesh that avoids the points of high symmetry. Of two sites it is on the one that is lowest at a charge of −1, by 0.13 eV in PBEsol. Its other charges were started only there, and on another site its levels may differ.", "VASP then ran HSE06 on two of the defect's structures and on the perfect cell, with the atoms held. Those are the states that were stable in r²SCAN or might become so, and the hybrid hasn't tested any other charge. The valence-band top is the perfect cell's highest level, moved by r²SCAN's step from its k-point to the true top, and the gap of 0.1 eV is HSE06's by our DFT code. Spin–orbit coupling is left out, and may narrow that gap by up to a few tenths of an eV. The 4f electrons of Dy are held in the core, so any band edge, level or trapping that they would bring is left out.", "As the Fermi level rises through the gap, the defect's charge goes from 0 to −1. (0/−1) is shallow: no deeper state of its hole was found, and a hydrogen-like model with a calculated band mass of 0.23 free-electron masses binds it by under 0.01 eV. No positive state was found to be stable in the gap.", "Counting from the valence-band top, the study from r²SCAN's energies, in the same gap, has (0/−1) shallow, under 0.01 eV from the valence-band top by a hydrogen-like model.", "At a charge of −1, its 6 nearest Li (at first 2.82 Å away) move about 0.15 Å inwards, and its 6 nearest Sb (at first 3.18 Å away) move about 0.05 Å outwards.", "In HSE06 some of the charge is in a band at a charge of 0, so that state is left out.", "These further numbers aren't settled. A state at a charge of 0 isn't counted, since some of the charge is in a band. If it is counted, then by HSE06's own states, at 0 and −1, (0/−1) lies 0.16 eV inside the valence band. The energy of so spread a hole depends on the cell. At its one k-point, the perfect crystal's highest filled level lies 0.37 eV below the valence-band top, and the hole gains up to 0.11 eV by exchange with itself.", "With so narrow a gap in r²SCAN the bands are far from parabolic, so the band mass is rough, and so is a shallow level's depth.", "In r²SCAN the crystal's bands meet or nearly do, so its step to the valence-band top is rough.", "The remaining notes are on the crystal's structure and ground state.", "The ground state's bands, in r²SCAN, touch or overlap only slightly, and that functional can close a real gap."]}, "run_times": {"this_property": ["Our DFT code, r²SCAN single point, 2 runs (6 atoms): 6 s (100 k-points) and 8 s (384 k-points) on 4 vCPUs (AMD EPYC).", "Our DFT code, HSE06 single point with band energies (6 atoms, 144 k-points, bands at 1 k-point): 38 s on 16 vCPUs (AMD EPYC).", "Our DFT code, r²SCAN single point with band energies (6 atoms, 196 k-points, bands at 4 k-points): 7 s on 4 vCPUs (AMD EPYC).", "Our DFT code, r²SCAN DFPT permittivity and Born charges with their ground state (6 atoms, 75 k-points): 1.8 min on 4 vCPUs (AMD EPYC).", "Our DFT code, r²SCAN DFPT Γ-point phonons with their ground state (6 atoms, 75 k-points): 4.2 min on 4 vCPUs (AMD EPYC).", "pydefect, finite-size charge corrections, 10 runs: 2 to 3 s each on 4 vCPUs (AMD EPYC), summing to 23 s.", "Its runs, timed or not, include those on the perfect crystal, and the semilocal search for the defect's structures."]}}